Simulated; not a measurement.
{"formula": "KAlF4", "space_group": "P4/mmm", "property": "spin–orbit splittings at the band edges", "method": {"name": "r²SCAN with spin–orbit coupling", "program": "dft", "known_error": "In our tests on 11 semiconductors with no atom heavier than tellurium, r²SCAN's split-off energies were typically 5% under the measured ones (in Carrier and Wei, arXiv:cond-mat/0403409), while its gaps are usually too narrow, and its spin splittings have had only one test against measurement (Sakano et al., arXiv:1205.3005)."}, "notes": ["The bands, and so the gap, were made self-consistent with spin–orbit coupling, with no atom moved.", "The crystal has an inversion, which with time reversal keeps every level twofold, so no band's spins are split.", "The remaining notes are on the crystal's structure and ground state.", "A real form can lie above another if it is made at high pressure or temperature. DFT can also misrank two forms, as r²SCAN puts rutile above anatase, and hcp Co above bcc.", "The gap of a halide in r²SCAN is typically 25 to 35% too narrow, by our tests."], "values": {"r²SCAN_gap_without_the_coupling_eV": 7.92, "r²SCAN_gap_with_the_coupling_eV": 7.92, "valence_top_at": "X", "conduction_bottom_at": "Γ", "valence_spin_splitting_meV": 0, "valence_spin_splitting_coefficient_α_eV_Å": 0, "conduction_spin_splitting_meV": 0, "conduction_spin_splitting_coefficient_α_eV_Å": 0}, "structure": {"cell": {"a": 3.619, "c": 6.165}, "sites": [["K", "1a", 0, 0, 0], ["Al", "1d", 0.5, 0.5, 0.5], ["F", "2e", 0, 0.5, 0.5], ["F", "2h", 0.5, 0.5, 0.213]], "relaxed_in": "r²SCAN", "starting_structure": "a calculated one from the Materials Project"}, "ground_state": {"method": "r²SCAN", "program": "dft", "energy_above_hull_meV_per_atom": 15, "magnetic_order": "none"}, "notes_on_the_results": {"notes": ["Without the coupling, neither edge is a threefold level that lies clear of the other bands, so no split-off energy is given.", "The remaining notes are on the crystal's structure and ground state.", "The crystal lies 15 meV per atom above another structure of this formula, a measured one (COD 1000208) in space group P2_1/m."]}, "run_times": {"this_property": ["r²SCAN+SOC single point with band energies (6 atoms, 128 k-points, with a search for the band edges over many further k-points): 5 s on 16 vCPUs (AMD EPYC)."]}}